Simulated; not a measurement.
{"formula": "Na2CeCdO4", "space_group": "P2/m", "property": "lattice thermal conductivity", "of": {"temperature_K": 600}, "method": {"name": "the phonons' Boltzmann equation with three-phonon, four-phonon and isotope scattering, and wave-like tunnelling between branches, on forces from r²SCAN", "program": "The DFT code, phono3py 4.13 and FourPhonon 1.3, with our own scripts for the force constants", "known_error": "In our tests near 300 K, some in PBEsol, crystals that were too anharmonic for this method or had imaginary modes came out at 0.3 to 4 times the measured value."}, "notes": ["The crystal is taken as perfectly ordered, and any mixing of its elements on one kind of site, as in a solid solution, would usually lower the conductivity, and greatly if their masses differ widely.", "Wavevectors q are in the reciprocal axes of the conventional cell.", "The remaining notes are on the crystal's structure and ground state.", "The gap of an oxide of Zn, Cd, In or tetravalent Sn in r²SCAN is often half the real one."], "caution": "Some of these results are doubtful; see the notes after them.", "values": {"conductivity_W_per_m_K": null}, "structure": {"cell": {"a": 5.736, "b": 3.483, "c": 5.85, "beta": 109.12}, "sites": [["Na", "1a", 0, 0, 0], ["Na", "1e", 0.5, 0.5, 0], ["Ce", "1f", 0, 0.5, 0.5], ["Cd", "1g", 0.5, 0, 0.5], ["O", "2m", 0.2229, 0, 0.7239], ["O", "2n", 0.2487, 0.5, 0.2797]], "relaxed_in": "r²SCAN", "starting_structure": "a calculated one from the Alexandria database"}, "ground_state": {"method": "r²SCAN", "program": "dft", "energy_above_hull_meV_per_atom": 21, "magnetic_order": "none"}, "notes_on_the_results": {"notes": ["The conductivity isn't settled, since at 600 K the calculated widths of its phonons are on average 11.9% of their frequencies, and we trust this perturbation theory only up to 8%. The fitted force constants give no imaginary phonon.", "The solution itself came to 1.76 W/(m K), as a mean over directions. That and the figures below may be far off, and count as no values. In our tests, crystals that were too anharmonic mostly came out at 0.4 to 0.9 times their measured conductivities, but CuI at 4 times. The force constants were fitted to the forces in 178 randomly displaced supercells, with Born charges found by perturbation theory with r²SCAN.", "By direction, the solution came to 1.78 W/(m K) along a, 2.23 along b and 1.40 along c, and its principal values are 1.23, 1.81 and 2.23. The lowest lies 13° from the normal to a and b.", "The heat capacity is 2.89 MJ/(m³ K). In displacements as large as classical thermal motion's, the cubic forces are 26% of the harmonic ones. The strongest bonds set that figure, which says little of a loosely held atom. Over all the modes, most of which carry little heat, the phonons' widths are on average 11.9% of their frequencies. Four-phonon collisions make 19% of the scattering of those that carry the heat.", "Half of the heat is carried by phonons below 61 cm⁻¹, and nine tenths below 258, in a spectrum that reaches 548. Half is carried by free paths of over 6.5 nm, in modes that hold 0.86% of the heat capacity. Half is carried by phonons that are faster than 2.8 km/s, and half by those that live longer than 2.2 ps. These medians follow whichever modes still carry the heat, so more scattering can raise them.", "By frequency, in steps of 50 cm⁻¹ from zero, the shares of the heat are 42, 29, 13, 4, 2, 2, 2 and 2%, with 5% above 400. By branch, counted from the lowest at each wavevector, the first 6 carry 14, 33, 23, 6, 2 and 4%, and the other 18 together 18%.", "These are the 8 modes with the largest shares of the heat on this mesh of 1,377 wavevectors, each with its number of equivalent wavevectors, its frequency, speed and lifetime, and their joint share: branch 2 at q = (0, 1/17, 1/9), ×4, 28 cm⁻¹, 3.1 km/s, 30 ps, 3.7%; branch 2 at q = (0, 1/17, 0), ×2, 18 cm⁻¹, 3.2 km/s, 48 ps, 3.2%; branch 3 at q = (1/9, 0, 0), ×2, 35 cm⁻¹, 5.1 km/s, 14 ps, 3.0%; branch 2 at q = (1/9, 1/17, 0), ×4, 27 cm⁻¹, 3.0 km/s, 25 ps, 3.0%; branch 3 at q = (0, 1/17, 0), ×2, 34 cm⁻¹, 5.8 km/s, 13 ps, 2.8%; branch 1 at q = (1/9, 0, −1/9), ×2, 23 cm⁻¹, 2.9 km/s, 37 ps, 2.4%; branch 3 at q = (0, 0, 1/9), ×2, 31 cm⁻¹, 4.5 km/s, 14 ps, 2.2%; branch 3 at q = (1/9, 1/17, 0), ×4, 47 cm⁻¹, 5.3 km/s, 4.0 ps, 1.4%. The modes nearest Γ also stand for the longer waves that the mesh misses, so their shares, and those of the lowest frequencies, depend on the mesh. The four-phonon rates are sampled at random, so the lifetime and share of a mode that is scattered mostly that way can be far off.", "It would be 19% higher without four-phonon scattering, the same with one isotope of each element, and the same by relaxation times, which treat every collision as resisting the flow. Tunnelling between modes gives 26% of it, or 0.45 W/(m K), which is left out of the shares of the heat above. Our own correction for the longest sound waves, which phono3py's mesh samples poorly, gives 9% of the conductivity. In grains of 100 nm, whose walls scatter every phonon, it is 1.53 W/(m K), or 87% as much. That includes 0.45 W/(m K) of tunnelling, which was calculated again with the walls' scattering added to the modes' widths. Of the heat in those grains, tunnelling aside, half is carried below 71 cm⁻¹ and nine tenths below 296, and the lowest three branches carry 64%. With tunnelling, the conductivity within such a grain is 1.57 W/(m K) along a, 1.96 along b and 1.19 along c. Tunnelling isn't calculated again for the mean values without four-phonon scattering and with one isotope of each element, but is held at 0.45 W/(m K).", "By the fitted force constants, the lowest optical mode at Γ is 82 cm⁻¹, moving the atoms mostly along c, with 55% of its kinetic energy on Cd and 35% on Ce; and the lowest mode of the waves that double the cell, at q = (0, 0, 1/2), is 51 cm⁻¹, moving the atoms mostly along b, with 44% of its kinetic energy on Ce, 41% on Cd and 15% on O. A mode can be low because its atoms are heavy, so these shares needn't show which atom is held most loosely.", "At 600 K its phonons are strongly damped. Heat then also shifts their frequencies, which is left out, and can change the value by a third or more.", "A separate calculation of its harmonic spectrum, by frozen waves, found no imaginary mode at its own wavevectors."]}, "run_times": {"this_property": ["Drawing of randomly displaced supercells: 1 s on 4 vCPUs (Intel Xeon).", "r²SCAN single point, 182 runs: from 10 s (24 atoms, 2×2×2 k-mesh) to 51 s (40 atoms, 12 k-points) on 4 vCPUs (Intel Xeon), summing to 72 min.", "r²SCAN DFPT permittivity and Born charges with their ground state (8 atoms, 128 k-points, 128-point k-mesh for the field's response in a reduced basis, 432-point k-mesh for the sum of the electric susceptibility): 99 s on 16 vCPUs (Intel Xeon).", "phono3py and FourPhonon, phonon Boltzmann transport with three-phonon scattering and randomly sampled four-phonon processes, after a fit of force constants to given forces (8 atoms, 1,377 three-phonon q-points): 5.7 min on 16 vCPUs (AMD EPYC).", "Together these used 6.8 vCPU-hours."]}}